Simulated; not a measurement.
{"formula": "BaNiN3", "space_group": "C2/m", "property": "lattice thermal conductivity", "of": {"temperature_K": 600}, "method": {"name": "the phonons' Boltzmann equation with three-phonon, four-phonon and isotope scattering, and wave-like tunnelling between branches, on forces from r²SCAN", "program": "The DFT code, phono3py 4.13 and FourPhonon 1.3, with our own scripts for the force constants", "known_error": "In our tests near 300 K, some in PBEsol, crystals that were too anharmonic for this method or had imaginary modes came out at 0.3 to 4 times the measured value."}, "notes": ["The crystal is taken as perfectly ordered, and any mixing of its elements on one kind of site, as in a solid solution, would usually lower the conductivity, and greatly if their masses differ widely.", "Wavevectors q are in the reciprocal axes of the conventional cell."], "caution": "Some of these results are doubtful; see the notes after them.", "structure": {"cell": {"a": 11.519, "b": 4.411, "c": 7.71, "beta": 101.69}, "sites": [["Ba", "4i", 0.1726, 0, 0.2976], ["Ni", "4i", 0.4647, 0, 0.3572], ["N", "4i", 0.3549, 0, 0.9935], ["N", "4i", 0.3755, 0, 0.5303], ["N", "4i", 0.4014, 0, 0.1404]], "relaxed_in": "r²SCAN", "starting_structure": "a calculated one from the Alexandria database"}, "values": {"conductivity_W_per_m_K": null}, "ground_state": {"method": "r²SCAN", "program": "dft", "energy_above_hull_meV_per_atom": 55, "magnetic_order": "none"}, "notes_on_the_results": {"notes": ["The conductivity isn't settled, since the calculation gives its phonons a mean width of 35.8% of their frequencies, counting none as over 100%, which is too wide for the method, whose limit is 8%. That width may be the method's error, since the crystal has stiff bonds, with phonons up to 1996 cm⁻¹, and where such bonds swing, as in a molecular ion, this method can overstate four-phonon scattering. Without four-phonon scattering, whose calculated rates are unsure once they are so high, the mean width would be 6.0%. The fitted force constants give no imaginary phonon.", "The solution itself came to 0.85 W/(m K), as a mean over directions. That and the figures below may be far off, and count as no values. In our tests, crystals that were too anharmonic mostly came out at 0.4 to 0.9 times their measured conductivities, but CuI at 4 times. The force constants were fitted to the forces in 142 randomly displaced supercells, with Born charges found by perturbation theory with r²SCAN.", "By direction, the solution came to 0.91 W/(m K) along a, 0.35 along b and 1.17 along c, and its principal values are 0.35, 0.78 and 1.42. The lowest lies along b.", "The heat capacity is 1.94 MJ/(m³ K). In displacements as large as classical thermal motion's, the cubic forces are 25% of the harmonic ones. The strongest bonds set that figure, which says little of a loosely held atom. Over all the modes, most of which carry little heat, the phonons' widths are on average 35.8% of their frequencies, and would be 6.0% without four-phonon scattering. Four-phonon collisions make 50% of the scattering of those that carry the heat.", "Half of the heat is carried by phonons below 33 cm⁻¹, and nine tenths below 88, in a spectrum that reaches 1996 and whose widest gap runs from 701 to 1899. Half is carried by free paths of over 4.7 nm, in modes that hold 0.71% of the heat capacity. Half is carried by phonons that are faster than 1.9 km/s, and half by those that live longer than 1.9 ps. These medians follow whichever modes still carry the heat, so more scattering can raise them. Those figures are of the mean over directions. In the worst one, half of the heat is carried by modes that hold 0.63% of the heat capacity, and the carriers' velocities have a median component that way of 1.2 km/s, and their lifetimes a median of 1.8 ps. In the best, those are 0.52%, 1.4 km/s and 1.6 ps.", "By frequency, in steps of 20 cm⁻¹ from zero, the shares of the heat are 15, 44, 21, 8, 5 and 2%, with 5% above 120. By branch, counted from the lowest at each wavevector, the first 6 carry 22, 28, 35, 4, 2 and 3%, and the other 24 together 8%.", "These are the 8 modes with the largest shares of the heat on this mesh of 910 wavevectors, each with its number of equivalent wavevectors, its frequency, speed and lifetime, and their joint share: branch 3 at q = (1/5, 0, 0), ×2, 26 cm⁻¹, 4.4 km/s, 19 ps, 9.0%; branch 3 at q = (1/5, 1/13, 0), ×4, 30 cm⁻¹, 3.8 km/s, 5.7 ps, 3.6%; branch 3 at q = (0, 1/13, 0), ×2, 18 cm⁻¹, 3.1 km/s, 10 ps, 2.4%; branch 3 at q = (1/5, 0, −1/7), ×2, 30 cm⁻¹, 3.9 km/s, 5.2 ps, 2.0%; branch 2 at q = (0, 1/13, 1/7), ×4, 17 cm⁻¹, 1.9 km/s, 9.4 ps, 1.6%; branch 3 at q = (1/5, 1/13, −1/7), ×4, 33 cm⁻¹, 3.5 km/s, 2.9 ps, 1.5%; branch 2 at q = (0, 1/13, 0), ×2, 9 cm⁻¹, 1.5 km/s, 23 ps, 1.3%; branch 3 at q = (2/5, 0, 0), ×2, 50 cm⁻¹, 4.1 km/s, 4.3 ps, 1.3%. The modes nearest Γ also stand for the longer waves that the mesh misses, so their shares, and those of the lowest frequencies, depend on the mesh. The four-phonon rates are sampled at random, so the lifetime and share of a mode that is scattered mostly that way can be far off.", "It would be 70% higher without four-phonon scattering, the same with one isotope of each element, and the same by relaxation times, which treat every collision as resisting the flow. Tunnelling between modes gives 60% of it, or 0.51 W/(m K), which is left out of the shares of the heat above. Our own correction for the longest sound waves, which phono3py's mesh samples poorly, gives 6% of the conductivity. In grains of 100 nm, whose walls scatter every phonon, it is 0.81 W/(m K), or 95% as much. That includes 0.51 W/(m K) of tunnelling, which was calculated again with the walls' scattering added to the modes' widths. Of the heat in those grains, tunnelling aside, half is carried below 36 cm⁻¹ and nine tenths below 94, and the lowest three branches carry 82%. With tunnelling, the conductivity within such a grain is 0.83 W/(m K) along a, 0.33 along b and 1.15 along c. Tunnelling isn't calculated again for the mean values without four-phonon scattering and with one isotope of each element, but is held at 0.51 W/(m K).", "By the fitted force constants, the lowest optical mode at Γ is 83 cm⁻¹, moving the atoms mostly along a, with 97% of its kinetic energy on Ba; and the lowest mode of the waves that double the cell, at q = (0, 0, 1/2), is 23 cm⁻¹, moving the atoms mostly along a, with 64% of its kinetic energy on Ba and 27% on Ni. Under 40 cm⁻¹ the fit can be off by tens of cm⁻¹, and can hide a weak instability. A mode can be low because its atoms are heavy, so these shares needn't show which atom is held most loosely.", "At 600 K its phonons are strongly damped. Heat then also shifts their frequencies, which is left out, and can change the value by a third or more. The widths and the four-phonon share may be too high, and the conductivity too low, since the crystal has stiff bonds, with phonons up to 1996 cm⁻¹, and where such bonds swing, as in a molecular ion, this method can overstate four-phonon scattering.", "A separate calculation of its harmonic spectrum, by frozen waves, found no imaginary mode at its own wavevectors.", "The remaining notes are on the crystal's structure and ground state.", "At its size, the gap in r²SCAN is typically 20 to 40% too narrow, by our tests, and can be under half the real one."]}, "run_times": {"this_property": ["Drawing of randomly displaced supercells: 1 s on 4 vCPUs (Intel Xeon).", "r²SCAN single point, 84 runs: from 8 s (40 atoms, 12 k-points) to 26 s (50 atoms, 3×3×3 k-mesh) on 16 vCPUs (AMD EPYC), summing to 17 min.", "r²SCAN single point, 62 runs: from 16 s (30 atoms, 2×2×2 k-mesh) to 32 s (30 atoms, 16 k-points) on 4 vCPUs (AMD EPYC), summing to 24 min.", "r²SCAN DFPT permittivity and Born charges with their ground state (10 atoms, 200 k-points, further k-points of its own for the field's response): 23 s on 16 vCPUs (AMD EPYC).", "phono3py and FourPhonon, phonon Boltzmann transport with three-phonon scattering and randomly sampled four-phonon processes, after a fit of force constants to given forces (10 atoms, 910 three-phonon q-points): 4.7 min on 16 vCPUs (AMD EPYC).", "Together these used 7.3 vCPU-hours."]}}